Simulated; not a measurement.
{"formula": "Co3Ni12Pt", "space_group": "P4/mmm", "property": "magnetic moments under pressure", "method": {"name": "r²SCAN, from cells of slightly less and more volume with the shape and atoms relaxed, at 0 K", "program": "dft", "known_error": "In our tests of r²SCAN on three strongly magnetic metals, the net moment's fall with pressure was within 12% of the measured one in two of them, but three times too small in YFe₂, and in 29 crystals whose d ln m/d ln V was 1 or more, another meta-GGA found no magnetic order in half, and typically differed by a factor of two in the rest."}, "notes": ["The values leave out spin–orbit coupling.", "The remaining notes are on the crystal's structure and ground state.", "r²SCAN puts the magnetic metals Cr, Fe and Co too low in energy beside many of their compounds, so one that has been made can seem unstable, most of all where that element is among its competing phases.", "r²SCAN can give a metal moments that are too large, or that the real one lacks, and can choose the wrong order."], "caution": "Some of these results are doubtful; see the notes after them.", "structure": {"cell": {"a": 3.568, "c": 13.775}, "sites": [["Co", "1a", 0, 0, 0], ["Co", "2g", 0, 0, 0.2448], ["Ni", "1c", 0.5, 0.5, 0], ["Ni", "1d", 0.5, 0.5, 0.5], ["Ni", "2h", 0.5, 0.5, 0.2447], ["Ni", "4i", 0, 0.5, 0.1222], ["Ni", "4i", 0, 0.5, 0.3657], ["Pt", "1b", 0, 0, 0.5]], "relaxed_in": "r²SCAN", "starting_structure": "a calculated one from the Alexandria database"}, "values": {"log_moment_slope_with_log_volume": 0.52, "hydrostatic_bulk_modulus_GPa": 216}, "ground_state": {"method": "r²SCAN", "program": "dft", "energy_above_hull_meV_per_atom": 22, "magnetic_order": "ferromagnetic"}, "notes_on_the_results": {"notes": ["With 2% less and more volume (steps of 0.02 in ln V), and the shape and atoms relaxed, in the same magnetic order, the pressure changes by +4.54 and −4.11 GPa, which is a bulk modulus of 216 GPa. Each 1% of volume changes a by 0.36% and c by 0.28%.", "The integral of the spin density's size, which is 1.12 μB per atom, changes by −1.03% when squeezed and by +1.05% when stretched, so d ln m/d ln V is 0.52. The net moment changes by −0.117 and +0.122 μB per formula unit.", "Its elastic constants didn't settle whether the structure is mechanically stable, and these results are for it with its symmetry kept."]}, "run_times": {"this_property": ["r²SCAN relaxation in a fixed cell, 5 runs (16 atoms, 512 k-points, spin-polarised): from 22 s (1 step) to 34 s (3 steps) on 16 vCPUs (AMD EPYC), summing to 2.5 min."]}}